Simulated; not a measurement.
{"formula": "Mg4RhPdSi2", "space_group": "P-6m2", "property": "plasma frequency and Fermi velocity", "method": {"name": "r²SCAN", "program": "The DFT code and BoltzTraP2 26.3.1", "known_error": "In our tests on 28 metals, its plasma frequencies missed the measured ones by 13% in the median and were mostly too high, most of all in the magnets Fe and FeSn, at 1.7 and 2.6 times the measured."}, "notes": ["BoltzTraP2 interpolated the bands from 312 irreducible k-points. The sums over the Fermi surface are at 300 K, without spin–orbit coupling. The plasma frequency is Drude's, unscreened. All electrons are taken to have one mean free path λ, which isn't calculated. Correlations that make electrons heavier are left out."], "structure": {"cell": {"a": 4.229, "c": 8.705}, "sites": [["Mg", "2g", 0, 0, 0.3335], ["Mg", "2h", "1/3", "2/3", 0.1606], ["Rh", "1a", 0, 0, 0], ["Pd", "1d", "1/3", "2/3", 0.5], ["Si", "1e", "2/3", "1/3", 0], ["Si", "1f", "2/3", "1/3", 0.5]], "relaxed_in": "r²SCAN", "starting_structure": "a calculated one from the Open Quantum Materials Database"}, "values": {"plasma_frequency_eV": 4.97, "rms_fermi_velocity_1e5_m_per_s": 9.69, "resistivity_times_mean_free_path_1e-16_ohm_m2": 19.7, "lowest_plasma_frequency_eV": 0.89, "highest_plasma_frequency_eV": 6.05, "resistivity_times_mean_free_path_along_best_axis_1e-16_ohm_m2": 13.3, "resistivity_times_mean_free_path_along_worst_axis_1e-16_ohm_m2": 494}, "ground_state": {"method": "r²SCAN", "program": "dft", "energy_above_hull_meV_per_atom": 9, "magnetic_order": "none"}, "notes_on_the_results": {"notes": ["The plasma frequency is 6.05 eV in the ab plane and 0.89 along c, with a root mean square of 4.97. On their own k-mesh, these sums have 0.17 states per eV and atom at the Fermi level.", "The resistivity times λ is 13.3 × 10⁻¹⁶ Ω m² in the ab plane and 494 along c, with a harmonic mean of 19.7."]}, "run_times": {"this_property": ["r²SCAN single point with band energies, 2 runs (8 atoms, 405 k-points): 17 s (bands at 64 k-points) and 24 s (bands at 150 k-points) on 4 vCPUs (AMD EPYC).", "r²SCAN single point with band energies, 3 runs (8 atoms, 405 k-points): from 9 s (bands at 312 k-points) to 14 s (bands at 320 k-points) on 16 vCPUs (AMD EPYC), summing to 37 s.", "BoltzTraP2, band interpolation and Boltzmann transport, 3 runs (8 atoms, 5 bands): from 8 s (64 irreducible k-points) to 9 s (312 irreducible k-points) on 4 vCPUs (Intel Xeon), summing to 25 s.", "Together these used 14 vCPU-minutes."]}}